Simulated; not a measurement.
{"material": "Co(0001) on GeO₂(100) (rutile structure)", "family": "metal films on oxides and halides", "design": {"metal": "Co(0001)", "substrate": "r-GeO2(100)"}, "interface": "Co(0001) on GeO₂(100) (rutile structure)", "metal_structure": "hcp", "model": "A clean film on a clean face, at 0 K. It is strained to a common cell with at least six of its atoms to a layer, and never to a smaller one or a multiple of that, even where the two lattices match, so it usually meets the face at many different sites. The work of adhesion is the work to part them, or twice the metal's surface energy if that is less. The contact angle follows from it by the Young–Dupré equation.", "method": "r²SCAN+rVV10 with PAW at 450 eV, in the DFT code. The learned potential PET-MAD searched for the face's reconstruction and the film's placing, and DFT relaxed the lowest that it found, with the ceramic's lower half held and the film's outer layers rigid. There is no dipole correction. Each material's crystal and surface energy, and an insulator's band edges, were calculated once beforehand, and aren't among this design's timed runs.", "check_against_measurements": {"summary": "The work of adhesion was compared with published wetting, mostly read at second hand (Harding 1970, Ogino 1973, Li 1992, Gladkikh 2015, and others). Nearly all is of liquid drops, whose works were divided by 0.78, the median ratio of the liquids' measured tensions to the calculated surface energies. On 46 pairs, changes were 0.73 J/m² off, against 0.84 for predicting none, but changes of substrate alone were no better than predicting none, and Fe, Co and Ni on silica came out about 1 J/m² too low. So the least change is supported only for a change of metal. A single contact angle, fitted to all pairs, does better, at 0.60. Pairs that reacted in the laboratory were left out, though some are allowed here, such as Ti on MgO. The angle was not scored, and the height and the barrier are unchecked. Three pairs that were found later, on Y₂O₃ and BaTiO₃, were missed by 0.4 to 0.6 J/m², and leave those figures nearly as they are. Only 16 of the listed crystals were compared, so the rest are unchecked, as are films of Sb, Bi and compounds.", "properties": {"work of adhesion": {"bar": "missed, with an error in a change of 0.73 J/m² where at most 0.45 was allowed, and 73% of signs right where 80% were needed", "least_change_taken_as_resolved": "0.8 J/m²"}}, "failed": {"a work of adhesion's change between two substrates": "an error in a change of 0.68 J/m², against a bar of 0.45 and 0.60 for predicting no change"}}, "warnings": ["A barrier below about 1 eV may be no barrier at all, since r²SCAN's Fermi level stops near its own conduction edge, which lies up to 0.8 eV below HSE06's.", "The pair was screened for reactions by a potential with no spin, which can miss this metal's."], "caution": "Some of these results are doubtful; see the notes after them.", "work_of_adhesion_J_per_m2": 1.1, "work_to_part_J_per_m2": 1.1, "work_to_part_before_sides_relax_J_per_m2": 4.6, "work_to_part_by_PET_MAD_J_per_m2": 1.41, "given_back_as_sides_relax_J_per_m2": {"film": 0.13, "ceramic": 3.37}, "contact_angle_degrees": 125, "metal_surface_energy_J_per_m2": 2.55, "ceramic_surface_energy_mean_of_both_faces_J_per_m2": 1.46, "first_layer_above_highest_ceramic_atom_angstrom": 1.24, "first_layer_to_nearest_ceramic_atom": {"Co–O": {"least_angstrom": 1.84, "mean_angstrom": 2.2, "film_atoms": 12, "film_atoms_near_the_least": 9, "near_means_within_angstrom": 0.35}, "Co–Ge": {"least_angstrom": 2.49, "mean_angstrom": 3.12, "film_atoms": 12, "film_atoms_near_the_least": 3, "near_means_within_angstrom": 0.35}}, "in_the_top_angstrom_of_a_cell_of_the_bare_face": "1 O and 1 Ge", "area_angstrom2": 63.1, "film_principal_strains": [0.0302, -0.03], "angle_as_laid_between_film_shortest_in_plane_bond_and_face_shortest_repeat_degrees": 0.0, "k_mesh": [6, 2, 1], "electron_barrier_with_HSE06_edges_eV": 0.28, "ceramic_HSE06_gap_on_its_mesh_eV": 3.82, "barrier_range_over_the_middle_atoms_eV": 0.74, "barrier_definition": "The bulk's HSE06 conduction edge, lined up on the electrostatic potential at the slab's middle atoms, less the slab's r²SCAN+rVV10 Fermi level. The range is the span of those atoms' line-ups. That span is between single sites of a thin, relaxed slab, and isn't the mean's error. In 173 test designs the innermost atoms alone moved the mean by at most about 0.25 eV.", "bulk_HSE06_and_r2SCAN_edges_seconds_on_16_CPUs": 10, "structure_relaxed_by_PET_MAD": {"cell_angstrom": [[-4.398, 0.0, 0.0], [0.0, -14.343, 0.0], [0.0, 0.0, 27.103]], "elements": ["O", "O", "O", "O", "O", "Ge", "Ge", "Ge", "Ge", "Ge", "O", "O", "O", "O", "O", "O", "O", "O", "O", "O", "Ge", "Ge", "Ge", "Ge", "Ge", "O", "O", "O", "O", "O", "O", "O", "O", "O", "O", "Ge", "Ge", "Ge", "Ge", "Ge", "O", "O", "O", "O", "O", "O", "O", "O", "O", "O", "Ge", "Ge", "Ge", "Ge", "Ge", "O", "O", "O", "O", "O", "Co", "Co", "Co", "Co", "Co", "Co", "Co", "Co", "Co", "Co", "Co", "Co", "Co", "Co", "Co", "Co", "Co", "Co", "Co", "Co", "Co", "Co", "Co", "Co", "Co", "Co", "Co", "Co", "Co", "Co", "Co", "Co", "Co", "Co", "Co", "Co", "Co", "Co", "Co", "Co", "Co", "Co", "Co", "Co", "Co", "Co", "Co", "Co"], "positions_angstrom": [[-2.808, -11.484, 5.5], [-2.808, -8.616, 5.5], [-2.808, -5.747, 5.5], [-2.808, -2.878, 5.5], [-2.808, -0.01, 5.5], [-2.289, -10.049, 6.474], [-2.289, -7.181, 6.474], [-2.289, -4.312, 6.474], [-2.289, -1.443, 6.474], [-2.289, -12.918, 6.474], [-1.214, -11.475, 7.255], [-1.214, -8.606, 7.255], [-1.214, -5.738, 7.255], [-1.214, -2.869, 7.255], [-1.214, -0.0, 7.255], [-3.49, -10.042, 7.864], [-3.49, -7.173, 7.864], [-3.49, -4.304, 7.864], [-3.49, -1.436, 7.864], [-3.49, -12.91, 7.864], [-0.013, -11.476, 8.679], [-0.013, -8.607, 8.679], [-0.013, -5.738, 8.679], [-0.013, -2.87, 8.679], [-0.013, -0.001, 8.679], [-0.854, -10.04, 9.542], [-0.854, -7.172, 9.542], [-0.854, -4.303, 9.542], [-0.854, -1.434, 9.542], [-0.854, -12.909, 9.542], [-3.064, -11.488, 10.11], [-3.095, -8.627, 10.06], [-3.095, -5.717, 10.059], [-3.064, -2.856, 10.109], [-3.057, -0.0, 10.118], [-2.179, -10.075, 10.887], [-2.21, -7.172, 10.776], [-2.18, -4.269, 10.886], [-2.182, -1.422, 10.965], [-2.182, -12.922, 10.965], [-1.286, -11.462, 11.814], [-1.291, -8.579, 11.616], [-1.292, -5.763, 11.617], [-1.288, -2.881, 11.813], [-1.315, -14.343, 11.857], [-3.417, -10.004, 12.362], [-3.371, -7.171, 12.267], [-3.418, -4.337, 12.362], [-3.504, -1.449, 12.401], [-3.504, -12.894, 12.399], [-0.016, -11.398, 13.256], [-0.041, -8.569, 12.902], [-0.04, -5.775, 12.901], [-0.018, -2.947, 13.255], [0.081, -14.343, 13.254], [-0.87, -9.732, 13.938], [-0.682, -7.171, 13.896], [-0.869, -4.613, 13.94], [-2.088, -2.392, 14.601], [-2.089, -11.96, 14.599], [-4.81, -14.347, 15.563], [-7.102, -13.2, 15.717], [-4.894, -16.7, 15.506], [-7.101, -15.494, 15.717], [-4.961, -19.127, 15.785], [-7.188, -17.936, 15.746], [-4.974, -21.518, 15.78], [-7.156, -20.32, 15.855], [-4.96, -23.909, 15.785], [-7.155, -22.715, 15.854], [-4.895, -26.336, 15.505], [-7.19, -25.101, 15.744], [-5.688, -15.528, 17.622], [-7.929, -14.348, 17.651], [-5.729, -17.912, 17.67], [-7.934, -16.73, 17.659], [-5.709, -20.316, 17.69], [-7.932, -19.124, 17.684], [-5.708, -22.721, 17.69], [-7.927, -21.52, 17.686], [-5.729, -25.126, 17.668], [-7.931, -23.915, 17.684], [-5.688, -13.167, 17.622], [-7.933, -26.31, 17.658], [-4.968, -14.348, 19.599], [-7.167, -13.153, 19.599], [-4.968, -16.739, 19.599], [-7.167, -15.544, 19.599], [-4.968, -19.129, 19.599], [-7.167, -17.934, 19.599], [-4.968, -21.52, 19.599], [-7.167, -20.324, 19.599], [-4.968, -23.91, 19.599], [-7.167, -22.715, 19.599], [-4.968, -26.301, 19.599], [-7.167, -25.106, 19.599], [-5.701, -15.544, 21.603], [-7.9, -14.348, 21.603], [-5.701, -17.934, 21.603], [-7.9, -16.739, 21.603], [-5.701, -20.325, 21.603], [-7.9, -19.129, 21.603], [-5.701, -22.715, 21.603], [-7.9, -21.52, 21.603], [-5.701, -25.106, 21.603], [-7.9, -23.91, 21.603], [-5.701, -13.153, 21.603], [-7.9, -26.301, 21.603]]}, "structure_relaxed_by_DFT": {"cell_angstrom": [[-4.398, 0.0, 0.0], [0.0, -14.343, 0.0], [0.0, 0.0, 27.103]], "elements": ["O", "O", "O", "O", "O", "Ge", "Ge", "Ge", "Ge", "Ge", "O", "O", "O", "O", "O", "O", "O", "O", "O", "O", "Ge", "Ge", "Ge", "Ge", "Ge", "O", "O", "O", "O", "O", "O", "O", "O", "O", "O", "Ge", "Ge", "Ge", "Ge", "Ge", "O", "O", "O", "O", "O", "O", "O", "O", "O", "O", "Ge", "Ge", "Ge", "Ge", "Ge", "O", "O", "O", "O", "O", "Co", "Co", "Co", "Co", "Co", "Co", "Co", "Co", "Co", "Co", "Co", "Co", "Co", "Co", "Co", "Co", "Co", "Co", "Co", "Co", "Co", "Co", "Co", "Co", "Co", "Co", "Co", "Co", "Co", "Co", "Co", "Co", "Co", "Co", "Co", "Co", "Co", "Co", "Co", "Co", "Co", "Co", "Co", "Co", "Co", "Co", "Co", "Co"], "positions_angstrom": [[-2.808, -11.484, 5.5], [-2.808, -8.616, 5.5], [-2.808, -5.747, 5.5], [-2.808, -2.878, 5.5], [-2.808, -0.01, 5.5], [-2.289, -10.049, 6.474], [-2.289, -7.181, 6.474], [-2.289, -4.312, 6.474], [-2.289, -1.443, 6.474], [-2.289, -12.918, 6.474], [-1.214, -11.475, 7.255], [-1.214, -8.606, 7.255], [-1.214, -5.738, 7.255], [-1.214, -2.869, 7.255], [-1.214, -0.0, 7.255], [-3.49, -10.042, 7.864], [-3.49, -7.173, 7.864], [-3.49, -4.304, 7.864], [-3.49, -1.436, 7.864], [-3.49, -12.91, 7.864], [-0.013, -11.476, 8.679], [-0.013, -8.607, 8.679], [-0.013, -5.738, 8.679], [-0.013, -2.87, 8.679], [-0.013, -0.001, 8.679], [-0.854, -10.04, 9.542], [-0.854, -7.172, 9.542], [-0.854, -4.303, 9.542], [-0.854, -1.434, 9.542], [-0.854, -12.909, 9.542], [-3.064, -11.481, 10.068], [-3.09, -8.623, 10.033], [-3.09, -5.721, 10.033], [-3.064, -2.863, 10.068], [-3.04, -0.0, 10.05], [-2.207, -10.076, 10.899], [-2.227, -7.172, 10.79], [-2.207, -4.268, 10.9], [-2.197, -1.422, 10.95], [-2.197, -12.922, 10.95], [-1.308, -11.458, 11.784], [-1.313, -8.581, 11.614], [-1.313, -5.762, 11.614], [-1.308, -2.885, 11.784], [-1.308, -14.343, 11.802], [-3.442, -9.989, 12.347], [-3.402, -7.172, 12.255], [-3.442, -4.354, 12.347], [-3.496, -1.423, 12.309], [-3.495, -12.92, 12.309], [-0.052, -11.405, 13.271], [-0.077, -8.568, 12.912], [-0.077, -5.775, 12.912], [-0.053, -2.938, 13.272], [0.089, -14.343, 13.168], [-0.86, -9.73, 13.977], [-0.684, -7.171, 13.906], [-0.861, -4.612, 13.977], [-2.113, -2.366, 14.597], [-2.114, -11.974, 14.597], [-4.755, -14.341, 15.709], [-7.042, -13.195, 15.87], [-4.893, -16.678, 15.649], [-7.042, -15.488, 15.87], [-4.862, -19.116, 15.903], [-7.098, -17.96, 15.847], [-4.876, -21.513, 15.888], [-7.06, -20.314, 15.981], [-4.862, -23.91, 15.904], [-7.06, -22.712, 15.981], [-4.893, -26.348, 15.649], [-7.098, -25.065, 15.847], [-5.675, -15.516, 17.78], [-7.905, -14.341, 17.849], [-5.687, -17.903, 17.777], [-7.923, -16.724, 17.758], [-5.652, -20.31, 17.841], [-7.881, -19.11, 17.869], [-5.652, -22.715, 17.841], [-7.887, -21.512, 17.84], [-5.687, -25.122, 17.777], [-7.882, -23.915, 17.87], [-5.675, -13.165, 17.78], [-7.923, -26.3, 17.758], [-4.862, -14.34, 19.854], [-7.06, -13.145, 19.854], [-4.862, -16.731, 19.854], [-7.06, -15.536, 19.854], [-4.862, -19.122, 19.854], [-7.06, -17.926, 19.854], [-4.862, -21.512, 19.854], [-7.06, -20.317, 19.854], [-4.862, -23.902, 19.854], [-7.06, -22.707, 19.854], [-4.862, -26.293, 19.854], [-7.06, -25.098, 19.854], [-5.594, -15.536, 21.858], [-7.793, -14.34, 21.858], [-5.594, -17.926, 21.858], [-7.793, -16.731, 21.858], [-5.594, -20.317, 21.858], [-7.793, -19.122, 21.858], [-5.594, -22.707, 21.858], [-7.793, -21.512, 21.858], [-5.594, -25.098, 21.858], [-7.793, -23.902, 21.858], [-5.594, -13.145, 21.858], [-7.793, -26.293, 21.858]]}, "notes_on_the_results": {"warnings": ["This interface has reacted: the film has pulled 2 O out of place, breaking each one's shortest bond to the ceramic. So these works are not those of an intact interface.", "The ceramic's top, from which the height is taken, is at its highest O, and 0.54 Å above the bare face's. Of the atoms in its outer 1 Å, 2 of 5 O have risen by 0.54 Å, 2 of 5 Ge have risen by 0.18 Å, 1 of 5 O has sunk by 0.15 Å and 2 of 5 Ge have sunk by 0.18 Å. The rest have kept their heights within 0.1 Å."]}, "run_times": ["search of a film's placings with PET-MAD (108 atoms): 160 s on 16 vCPUs (AMD EPYC).", "r²SCAN+rVV10 relaxation of a slab (108 atoms): 534 s on 60 vCPUs (Intel Xeon).", "r²SCAN+rVV10 relaxation of a slab, 5 runs (48 to 60 atoms): 37 to 789 s each on 16 vCPUs (AMD EPYC, Intel Xeon).", "r²SCAN+rVV10 levels of a slab (108 atoms): 211 s on 60 vCPUs (Intel Xeon)."]}